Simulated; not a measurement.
{"formula": "SrGe2I6", "space_group": "C2/m", "property": "orbital make-up of the electronic states", "method": {"name": "r²SCAN+rVV10, with Löwdin's projections of the states", "program": "our DFT code", "known_error": "In our tests on 61 crystals, our DFT code and VASP agreed within 0.05 eV on a centre and 1 point on a share nine times in ten, but another choice of orbitals often changes a share by 10 to 60% of itself, and typically moves a centre by 0.1 eV, or by 0.3 for an early metal's d and 0.7 for a metal's p."}, "notes": ["Our DFT code projects the states on free atoms' orbitals, made orthogonal by Löwdin's method, and our own script averages over energy, so counts and shares are approximate.", "A shell's centre is the mean energy of the middle 80% of its filled states, over all its element's atoms, and its marks are the means around their 10% and 90% points. Its count includes its share of the bonds, so a formally empty shell has one too.", "Energies are from the valence-band top, and states are counted down to −17 eV. A shell may have gaps between its marks, so its centre is a mean and needn't be a level. Weight in a distant band can pull a mark far out, and the centre too.", "The shares of the highest filled and the lowest empty state are means over any states that are degenerate with them. Those within 0.3 eV can differ, since a flatter band nearby can outweigh that state.", "The rest of the states lies in shells that aren't named, such as most elements' outer s, or in no orbital, as between the atoms. Most metals' empty p shells aren't projected on, so their neighbours' counts and shares take in part of that weight.", "The empty d shell of Sr is projected on for the shares, and not for the counts.", "The d shell of Sr is wide enough to take in part of the neighbours' states, so its weight in the filled states can be too high.", "These states are calculated without spin–orbit coupling, which would split I 5p.", "The remaining notes are on the crystal's structure and ground state.", "The gap of a halide in r²SCAN+rVV10 is typically 25 to 35% too narrow, by our tests.", "With spin–orbit coupling a gap in r²SCAN+rVV10 is usually too narrow, so it needn't be nearer the real one than the gap without."], "structure": {"cell": {"a": 18.594, "b": 4.376, "c": 8.818, "beta": 101.38}, "sites": [["Sr", "2a", 0, 0, 0], ["Ge", "4i", 0.3291, 0, 0.6581], ["I", "4i", 0.1667, 0, 0.5779], ["I", "4i", 0.1786, 0, 0.108], ["I", "4i", 0.4969, 0, 0.7298]], "relaxed_in": "r²SCAN+rVV10", "starting_structure": "a calculated one from the Alexandria database"}, "values": {"filled_shells": {"Ge 4s": {"electrons_per_atom": 2.0, "centre_eV": -6.35, "lower_mark_eV": -9.1, "upper_mark_eV": -0.3}, "Ge 4p": {"electrons_per_atom": 1.9, "centre_eV": null, "lower_mark_eV": null, "upper_mark_eV": -1.8}, "I 5p": {"electrons_per_atom": 5.3, "centre_eV": -1.72, "lower_mark_eV": -3.3, "upper_mark_eV": -0.6}}, "shares_within_0.3_eV_of_the_valence_band_top_percent": {"I 5p": 77, "Ge 4s": 19, "Sr 4d": 2, "Ge 4p": 1, "the rest": 1}, "shares_within_0.3_eV_of_the_conduction_band_bottom_percent": {"Ge 4p": 73, "I 5p": 16, "Sr 4d": 1, "the rest": 11}, "shares_of_the_highest_filled_state_percent": {"I 5p": 76, "Ge 4s": 20, "Sr 4d": 2, "the rest": 1}, "shares_of_the_lowest_empty_state_percent": {"Ge 4p": 77, "I 5p": 11, "Sr 4d": 2, "the rest": 11}}, "ground_state": {"method": "r²SCAN+rVV10", "program": "our DFT code", "energy_above_hull_meV_per_atom": 23, "magnetic_order": "none"}, "notes_on_the_results": {"notes": ["Part of Ge 4p lies far down, among the s bands, which pull its lower mark down to −10.6 eV, and can pull its centre too, which comes out at −3.43 eV, so neither is given as a value."]}, "run_times": {"this_property": ["Our DFT code, r²SCAN+rVV10 single point with density of states, 2 runs (9 atoms, 108 k-points, 1,183-point k-mesh for the density of states): 61 to 94 s each on 16 vCPUs (Intel Xeon).", "Of these, the runs added for the analysis of the shells (methods run: r²SCAN+rVV10) used 25 vCPU-minutes.", "Of these, the runs added for the analysis of the band edges (methods run: r²SCAN+rVV10) used 16 vCPU-minutes.", "A calculation may also rest on runs that weren't added for it."]}}